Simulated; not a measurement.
{"formula": "La2NiIr4Ga3", "space_group": "P-4m2", "property": "orbital make-up of the electronic states", "method": {"name": "r²SCAN, with Löwdin's projections of the states", "program": "our DFT code", "known_error": "In our tests on 61 crystals, our DFT code and VASP agreed within 0.05 eV on a centre and 1 point on a share nine times in ten, but another choice of orbitals often changes a share by 10 to 60% of itself, and typically moves a centre by 0.1 eV, or by 0.3 for an early metal's d and 0.7 for a metal's p."}, "notes": ["Our DFT code projects the states on free atoms' orbitals, made orthogonal by Löwdin's method, and our own script averages over energy, so counts and shares are approximate.", "A shell's centre is the mean energy of the middle 80% of its filled states, over all its element's atoms, and its marks are the means around their 10% and 90% points. Its count includes its share of the bonds, so a formally empty shell has one too.", "Energies are from the Fermi level, and states are counted down to −12 eV, or −17 for La 5d, Ga 4s and Ga 4p. A shell may have gaps between its marks, so its centre is a mean and needn't be a level. Weight in a distant band can pull a mark far out, and the centre too.", "Densities of states are of both spins, and are converged to about 5%, except beside narrow peaks and in dips. Those at the Fermi level are averaged over about 0.1 eV, so beside a steep edge they take in its tail.", "The rest of the states lies in shells that aren't named, such as most elements' outer s, or in no orbital, as between the atoms. Most metals' empty p shells aren't projected on, so their neighbours' counts and shares take in part of that weight.", "The d shell of La is wide enough to take in part of the neighbours' states, so its weight in the filled states and at the Fermi level can be too high.", "The f shell of La is empty in the free atom, so its count is mixed in from other states, and its weight in the filled states and at the Fermi level depends much on the projection.", "These states are calculated without spin–orbit coupling, which would split Ir 5d.", "The remaining notes are on the crystal's structure and ground state.", "r²SCAN can give a metal moments that are too large, or that the real one lacks, and can choose the wrong order."], "caution": "The crystal's structure or ground state is in some doubt; see the notes after the results.", "values": {"filled_shells": {"La 5d": {"electrons_per_atom": 2.0, "centre_eV": -2.86, "lower_mark_eV": -6.8, "upper_mark_eV": -0.5}, "La 4f": {"electrons_per_atom": 0.2, "centre_eV": -1.93, "lower_mark_eV": -4.3, "upper_mark_eV": -0.3}, "Ni 3d": {"electrons_per_atom": 8.7, "centre_eV": -1.9, "lower_mark_eV": -3.6, "upper_mark_eV": -0.5}, "Ir 5d": {"electrons_per_atom": 8.1, "centre_eV": -2.53, "lower_mark_eV": -4.4, "upper_mark_eV": -0.9}, "Ga 4s": {"electrons_per_atom": 1.2, "centre_eV": -7.16, "lower_mark_eV": -8.5, "upper_mark_eV": -2.7}, "Ga 4p": {"electrons_per_atom": 2.2, "centre_eV": -3.38, "lower_mark_eV": -7.1, "upper_mark_eV": -0.7}}, "states_at_the_fermi_level_per_eV_per_atom": 0.56, "mean_states_per_eV_per_atom_in_ranges_from_the_fermi_level": {"−1.5 to 0 eV": 0.98, "−0.3 to 0 eV": 0.63, "0 to 0.3 eV": 0.6, "0 to 1.5 eV": 0.56}, "shares_at_the_fermi_level_percent": {"Ir 5d": 31, "Ga 4p": 20, "Ni 3d": 18, "La 5d": 17, "Ga 4s": 4, "La 4f": 2, "the rest": 9}, "states_at_the_fermi_level_per_eV_per_atom_of_its_element": {"La 5d": 0.47, "La 4f": 0.059, "Ni 3d": 0.99, "Ir 5d": 0.44, "Ga 4s": 0.065, "Ga 4p": 0.37}}, "structure": {"cell": {"a": 4.245, "c": 10.249}, "sites": [["La", "2g", 0, 0.5, 0.252], ["Ni", "1a", 0, 0, 0], ["Ir", "1c", 0.5, 0.5, 0.5], ["Ir", "1d", 0, 0, 0.5], ["Ir", "2g", 0, 0.5, 0.8701], ["Ga", "1b", 0.5, 0.5, 0], ["Ga", "2g", 0, 0.5, 0.6267]], "relaxed_in": "r²SCAN", "starting_structure": "a calculated one from the Alexandria database"}, "ground_state": {"method": "r²SCAN", "program": "our DFT code", "energy_above_hull_meV_per_atom": 66, "magnetic_order": "ferromagnetic", "kind_of_order_is_decided_in_this_method": false}, "notes_on_the_results": {"notes": ["Within 1.5 eV of the Fermi level the density of states, per eV and atom and averaged over about 0.1 eV, is highest (1.34) at −1.30 eV. Within 1.5 eV of the Fermi level it is lowest (0.34) at the upper end of that range.", "The remaining notes are on the crystal's structure and ground state.", "The magnetic order is undecided, since the lowest states are too close to rank with confidence."]}, "run_times": {"this_property": ["Our DFT code, r²SCAN single point with density of states (10 atoms, 324 k-points, 1,792-point k-mesh for the density of states, spin-polarised): 1.8 min on 16 vCPUs (Intel Xeon)."]}}